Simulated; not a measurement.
{"series": "Permittivity and gap: perovskite AZrO₃ with 1 Bi for A and 1 Li for A in 8 formula units, in the lowest arrangement found, stress-free", "what_changes": "A", "about": "These values are gathered from the members' own records, and the series may have further members that aren't given here. A pair of members is compared in the methods that have both. The methods disagree on it if two put it in opposite orders, each by more than any stated margin, and it's otherwise too close to tell if one is within that margin. Signs are counted likewise. A percentage is null where the mean size is within the margin. Agreement between methods doesn't show that they're right.", "quantities": [{"quantity": "1000 over the mean static permittivity", "methods_and_checks": ["DFT in VASP at 0 K, in small ordered cells, from structures that the learned potential PET-MAD proposed. Each functional has its own relaxations. A ferroelectric cell's permittivity is that of one frozen domain. So a dopant or strain that makes it more polar can lower it here, and yet raise it at room temperature, by bringing the Curie point nearer. No such permittivity has a check against measurements. Of the checks against measurements that bear on such cells, r²SCAN+rVV10 passed 2 and missed 1, as the members' records say. It missed the check of changes with doping and alloying. A doped cell is one arrangement in one shape of cell, either of which can decide the sign of a change."], "members": [{"member": "Ba", "note": "By formal charges, its ions' shifts give a polarisation in µC/cm² of 21.9 in r²SCAN+rVV10, 22.8 in PBEsol and 22.6 in the LDA. Its own record lists a doubt.", "r²SCAN+rVV10": 30.1, "PBEsol": 26.2, "LDA": 28.1}, {"member": "Sr", "note": "By formal charges, its ions' shifts give a polarisation in µC/cm² of 17.1 in r²SCAN+rVV10, 11.8 in PBEsol and 12 in the LDA. The perovskite cell ends in another form in r²SCAN+rVV10 than in PBEsol and the LDA, so their values are for different structures, in which some distances differ by about 1.1 Å or more, even at one volume. Its own record lists a doubt.", "r²SCAN+rVV10": 19.3, "PBEsol": 24.2, "LDA": 28.3}], "agreement": {"margin": 0.4, "all methods": {"on_each_member's_sign": {"agree": 2, "disagree": 0}, "on_each_pair's_order": {"agree": 0, "disagree": 0, "too_close_to_tell": 1}}, "PBEsol against r²SCAN+rVV10": {"on_each_member's_sign": {"agree": 2, "disagree": 0}, "on_each_pair's_order": {"agree": 1, "disagree": 0}, "mean_difference": 0.5, "mean_absolute_difference_as_percent_of_the_mean_size": 17.8, "mean_absolute_difference_in_changes_between_members_as_percent_of_their_mean_size": 81.5}, "LDA against r²SCAN+rVV10": {"on_each_member's_sign": {"agree": 2, "disagree": 0}, "on_each_pair's_order": {"agree": 0, "disagree": 0, "too_close_to_tell": 1}, "mean_difference": 3.5, "mean_absolute_difference_as_percent_of_the_mean_size": 22.3, "mean_absolute_difference_in_changes_between_members_as_percent_of_their_mean_size": 101.9}}}, {"quantity": "the permittivity between fields of ±1 MV/cm along the most polarisable axis", "methods_and_checks": ["DFT in VASP at 0 K, in small ordered cells, from structures that the learned potential PET-MAD proposed. Each functional has its own relaxations. For such cells it has no check against measurements. A doped cell is one arrangement in one shape of cell, either of which can decide the sign of a change."], "members": [{"member": "Ba", "note": "Its own record lists a doubt.", "r²SCAN+rVV10": 34.2, "PBEsol": 40.1, "LDA": 38.1}, {"member": "Sr", "note": "The field switches it in r²SCAN+rVV10. The perovskite cell ends in another form in r²SCAN+rVV10 than in PBEsol and the LDA, so their values are for different structures, in which some distances differ by about 1.1 Å or more, even at one volume. Its own record lists a doubt.", "r²SCAN+rVV10": 126.0, "PBEsol": 46.9, "LDA": 38.5}], "agreement": {"margin": 1.2, "all methods": {"on_each_member's_sign": {"agree": 2, "disagree": 0}, "on_each_pair's_order": {"agree": 0, "disagree": 0, "too_close_to_tell": 1}}, "PBEsol against r²SCAN+rVV10": {"on_each_member's_sign": {"agree": 2, "disagree": 0}, "on_each_pair's_order": {"agree": 1, "disagree": 0}, "mean_difference": -36.6, "mean_absolute_difference_as_percent_of_the_mean_size": 53.1, "mean_absolute_difference_in_changes_between_members_as_percent_of_their_mean_size": 92.6}, "LDA against r²SCAN+rVV10": {"on_each_member's_sign": {"agree": 2, "disagree": 0}, "on_each_pair's_order": {"agree": 0, "disagree": 0, "too_close_to_tell": 1}, "mean_difference": -41.8, "mean_absolute_difference_as_percent_of_the_mean_size": 57.1, "mean_absolute_difference_in_changes_between_members_as_percent_of_their_mean_size": 99.6}}}, {"quantity": "the gap, in eV", "methods_and_checks": ["DFT in VASP at 0 K, in small ordered cells, from structures that the learned potential PET-MAD proposed. Each functional has its own relaxations, but for the hybrids and any G₀W₀, which are on the r²SCAN+rVV10 structures. Of the checks against measurements that bear on such cells, HSE06 passed 1 and missed none, as the members' records say. A doped cell is one arrangement in one shape of cell, either of which can decide the sign of a change."], "members": [{"member": "Ba", "note": "Its own record lists a doubt.", "r²SCAN+rVV10": 3.91, "PBEsol": 3.38, "LDA": 3.39, "HSE06": 4.92, "dielectric-dependent hybrid": 5.26}, {"member": "Sr", "note": "The perovskite cell ends in another form in r²SCAN+rVV10 than in PBEsol and the LDA, so their values are for different structures, in which some distances differ by about 1.1 Å or more, even at one volume. Its own record lists a doubt.", "r²SCAN+rVV10": 4.05, "PBEsol": 3.65, "LDA": 3.63, "HSE06": 5.0, "dielectric-dependent hybrid": 5.38}], "agreement": {"margin": 0.02, "all methods": {"on_each_member's_sign": {"agree": 2, "disagree": 0}, "on_each_pair's_order": {"agree": 1, "disagree": 0}}, "PBEsol against r²SCAN+rVV10": {"on_each_member's_sign": {"agree": 2, "disagree": 0}, "on_each_pair's_order": {"agree": 1, "disagree": 0}, "mean_difference": -0.465, "mean_absolute_difference_as_percent_of_the_mean_size": 11.7, "mean_absolute_difference_in_changes_between_members_as_percent_of_their_mean_size": 92.9}, "LDA against r²SCAN+rVV10": {"on_each_member's_sign": {"agree": 2, "disagree": 0}, "on_each_pair's_order": {"agree": 1, "disagree": 0}, "mean_difference": -0.47, "mean_absolute_difference_as_percent_of_the_mean_size": 11.8, "mean_absolute_difference_in_changes_between_members_as_percent_of_their_mean_size": 71.4}, "HSE06 against r²SCAN+rVV10": {"on_each_member's_sign": {"agree": 2, "disagree": 0}, "on_each_pair's_order": {"agree": 1, "disagree": 0}, "mean_difference": 0.98, "mean_absolute_difference_as_percent_of_the_mean_size": 24.6, "mean_absolute_difference_in_changes_between_members_as_percent_of_their_mean_size": 42.9}, "dielectric-dependent hybrid against r²SCAN+rVV10": {"on_each_member's_sign": {"agree": 2, "disagree": 0}, "on_each_pair's_order": {"agree": 1, "disagree": 0}, "mean_difference": 1.34, "mean_absolute_difference_as_percent_of_the_mean_size": 33.7, "mean_absolute_difference_in_changes_between_members_as_percent_of_their_mean_size": 14.3}}}]}